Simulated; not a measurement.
{"formula": "Sr2PdAlO6", "space_group": "R-3m", "property": "magnetocrystalline anisotropy and orbital moments", "method": {"name": "r²SCAN with spin–orbit coupling, by second variation with a local stand-in for r²SCAN's exchange–correlation kernel in the spins' response", "program": "dft", "known_error": "On 20 ferromagnetic metals in our tests, given their measured structures and orders, it had the measured easy direction for 15 and the anisotropy constant within a factor of two for 10, but another order can reverse its sign."}, "notes": ["These values belong to the calculated collinear order, which may well not be the real one, and another order would have others.", "The finest k-mesh has 1,568 points, with 137 empty bands and a smearing of 0.1 eV.", "An element's sites are numbered as they come in the structure.", "The remaining notes are on the crystal's structure and ground state.", "Without a U, r²SCAN can turn an insulating oxide or halide with moments into a metal.", "r²SCAN can give a metal moments that are too large, or that the real one lacks, and can choose the wrong order."], "caution": "The crystal's structure or ground state is in some doubt; see the notes after the results.", "structure": {"cell": {"a": 5.512, "c": 27.669}, "sites": [["Sr", "6c", 0, 0, 0.1262], ["Sr", "6c", 0, 0, 0.2847], ["Pd", "6c", 0, 0, 0.4097], ["Al", "3a", 0, 0, 0], ["Al", "3b", 0, 0, 0.5], ["O", "18h", 0.1555, 0.8445, 0.457], ["O", "18h", 0.1599, 0.8401, 0.0387]], "relaxed_in": "r²SCAN", "starting_structure": "a calculated one from the Alexandria database"}, "values": {"anisotropy_constant_MJ_per_m3": null}, "ground_state": {"method": "r²SCAN", "program": "dft", "energy_above_hull_meV_per_atom": 73, "magnetic_order": "ferromagnetic", "kind_of_order_is_decided_in_this_method": false}, "notes_on_the_results": {"notes": ["None of the figures below is given as a value, since it is an oxide or a halide that comes out as a metal, which is often false and then spoils the anisotropy.", "Spin–orbit coupling is added to the collinear state by second variation. In r²SCAN the spin moments within atomic spheres are Pd 0.23, O2 0.22 μB. The net spin moment gives μ₀M = 0.10 T.", "The spins come out lying in the plane at right angles to c. Along c they cost 0.0293 meV per magnetic atom more, so K = −0.0387 MJ/m³, to within about 0.0051 from the k-points and their smearing.", "Orbital moments within atomic spheres, in second variation, with the spins along c and then along a, and positive where parallel to the atom's spin: Pd 0.017 and 0.013; O2 0.004 and 0.006 μB.", "The remaining notes are on the crystal's structure and ground state.", "The magnetic order is undecided, since the lowest states are too close to rank with confidence.", "The Pd ions lie on a symmetry axis and, by a rough count from the net moment, may have their d level partly filled. Uniform strains that split it led to no clearly lower state, but no run started from a Jahn–Teller distortion that alternates from ion to ion. So r²SCAN could have missed a gap that needs such a distortion, or an order of the orbitals or charges."]}, "run_times": {"this_property": ["r²SCAN single point with force-theorem magnetic anisotropy, 2 runs (20 atoms, 196 k-points, spin-polarised): 71 s and 3.1 min (1,568-point k-mesh for the non-self-consistent bands) on 16 vCPUs (Intel Xeon).", "pymatgen, Ewald sums of magnetic dipoles: 1 s on 4 vCPUs (AMD EPYC).", "Together these used 68 vCPU-minutes."]}}